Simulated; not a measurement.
{"material": "amorphous SiO₂/largely crystalline HfO₂ with an oxide layer of 50% Ba and 50% W", "family": "dipole layers between amorphous silica and largely crystalline hafnia", "design": {"dopant": "Ba", "codopant": "W", "share": 50}, "added_cations_1e14_per_cm2": {"Ba": 3.63, "W": 3.63}, "method": "Learned potentials made this structure. NEP89 quenched the two films, and PET-MAD relaxed them, and then, with every mass set to 25 u, melted the middle of the stack at 5000 K, held it at 3200 K for 4.5 ps, cooled it to 1400 K in 9 ps and then to 100 K, and relaxed it. r²SCAN at 500 eV (PAW, Γ point, dipole correction) then relaxed it for up to 12 steps, towards 0.12 eV/Å. Atoms tagged 0 stayed where the potentials put them, and those tagged 2 moved as one body. The undoped stacks' and crystalline oxides' values were calculated beforehand in the DFT code, with the same PAW files. A threshold shift is the vacuum step of a blank, which is the same stack with a layer of HfO₂, less this stack's.", "check_against_measurements": "This method missed its check: for six elements, differences between mean shifts were 0.32 V off, where 0.25 was allowed and predicting no change gives 0.44. That supports a large change's direction, and not its size. The other quantities are unchecked. No measured shift was compared for Ba. No measured shift was compared for W.", "limits": "There is no silicon channel, gate metal or fixed charge, and the layer was put at the interface by hand. The potentials have no explicit long-range electrostatics. PET-MAD's energies favour large dipoles more than r²SCAN's do, so it probably exaggerates differences between layers. The slab's free faces can set its gap. The melt's height is fixed by an assumed volume for each oxide, which the added thickness mostly repeats.", "note": "This is one small glass. Its step scatters from glass to glass by 0.6 to 1.2 V, depending on the layer, so only the mean of many is a prediction. A state's shares are as the DFT code divides it among the atoms, and another division would give other shares.", "zero_of_the_shifts": "The blank only adds HfO₂ to HfO₂, which should shift nothing, yet its vacuum step lies 0.26 ± 0.05 V from that of the stack with no layer, for an unknown cause. So the zero of these shifts is unsure by about that much, and those from the blank were mostly more negative than the measured ones.", "threshold_shift_of_all_cells_V": {"mean": -0.804, "standard_error": 0.086, "cells": 128, "mean_from_the_stack_with_no_layer": -0.54}, "r2SCAN": {"vacuum_step_hafnia_less_silica_eV": -0.705, "slab_gap_eV": 3.313, "highest_filled_state_shares": {"O": 0.95, "Si": 0.0, "Hf": 0.05, "W": 0.0, "Ba": 0.0}, "lowest_empty_state_shares": {"O": 0.39, "Si": 0.0, "Hf": 0.07, "W": 0.53, "Ba": 0.0}, "threshold_shift_V": -1.681, "largest_force_left_eV_per_angstrom": 1.81, "dopants": {"Ba": {"effective_coordination_number": 6.33, "oxygen_bond_angstrom": 2.764, "share_of_its_oxygens_on_Si": 0.27, "share_of_its_oxygens_on_Hf": 0.42}, "W": {"effective_coordination_number": 4.29, "oxygen_bond_angstrom": 1.82, "share_of_its_oxygens_on_Si": 0.11, "share_of_its_oxygens_on_Hf": 0.44}}, "Si_O_Si_bridges": 46, "oxygens_on_one_Si": 5, "O_O_bonds": 0}, "structure_from_the_learned_potentials": {"cell_angstrom": [10.5, 10.5, 30.0], "elements": "O Si Si Si O O O Si O O O Si Si O Si O Si Si Si O Si O O Si O O O Si Si O O O O O Si O O Si O O Si O O O O Si O O Si O O O O Si O Si O O O Si Si O O Si O O O O O O O O Hf O O Hf O O O O Hf O O Hf Hf O Hf O O O Hf O Hf O O O O O Hf O Hf O O O Hf O O Hf O O Hf Hf O O Hf O O O O Hf Hf O O O O Hf O Hf O O Hf O O O Hf O O O Hf O Hf O O Hf O W O O O Ba O W O O W O O O O O O O W Ba Ba O Ba O", "tags": "111000111110010001101110010110011100010110000011001010110000011100100001212122111212211222111112212121112212111121222211221111222212112222221121111111111111111111111111", "positions_angstrom": [[9.841, 0.13, 12.67], [4.015, 5.328, 10.649], [6.374, 7.356, 9.192], [1.159, 3.825, 5.833], [6.919, 7.622, 5.849], [6.469, 1.469, 6.07], [10.164, 4.003, 9.719], [8.851, 3.52, 10.611], [7.932, 9.271, 13.864], [0.095, 2.759, 16.021], [9.578, 0.051, 15.408], [8.874, 3.632, 6.159], [10.361, 4.846, 8.334], [1.711, 8.766, 21.344], [3.841, 4.795, 5.637], [1.033, 4.197, 7.42], [7.846, 0.888, 6.748], [7.109, 1.251, 9.689], [4.758, 10.0, 9.709], [4.77, 3.497, 5.238], [8.597, 6.346, 11.409], [9.832, 0.767, 9.965], [1.958, 8.044, 10.646], [8.081, 8.376, 6.733], [1.217, 0.791, 8.07], [8.321, 4.743, 11.444], [1.856, 8.238, 7.251], [1.345, 6.732, 11.407], [0.506, 10.461, 9.236], [8.982, 2.022, 6.452], [10.392, 9.069, 8.703], [2.348, 5.521, 10.857], [5.729, 8.768, 9.736], [2.072, 1.507, 17.66], [2.26, 1.358, 6.967], [3.602, 4.779, 7.236], [3.718, 9.927, 8.461], [9.173, 0.892, 11.444], [2.317, 4.683, 5.045], [7.637, 2.803, 9.814], [9.439, 9.761, 14.005], [7.567, 8.204, 8.292], [1.594, 2.268, 5.819], [10.159, 4.002, 5.207], [4.715, 6.122, 5.316], [6.066, 3.047, 6.121], [2.072, 9.503, 12.882], [5.517, 0.957, 9.665], [0.318, 7.854, 7.726], [0.245, 6.421, 8.5], [1.565, 0.046, 10.484], [8.157, 9.908, 6.192], [3.708, 5.071, 14.862], [4.162, 3.597, 8.179], [9.484, 2.482, 11.715], [1.586, 8.286, 13.906], [7.372, 3.883, 5.597], [3.384, 2.216, 7.78], [7.768, 0.681, 8.333], [3.17, 9.232, 7.084], [5.41, 7.195, 6.325], [3.967, 3.933, 9.746], [4.463, 4.721, 12.134], [2.416, 9.446, 11.325], [5.585, 6.609, 7.84], [2.811, 0.039, 6.191], [3.921, 9.965, 11.106], [9.612, 7.793, 6.606], [8.996, 4.578, 7.481], [4.389, 8.449, 6.393], [5.712, 3.369, 7.693], [7.57, 6.845, 10.274], [4.123, 0.031, 24.526], [9.696, 3.187, 19.639], [5.596, 0.032, 23.142], [8.16, 10.38, 20.845], [2.831, 8.789, 24.899], [8.116, 7.031, 22.947], [9.646, 7.047, 19.521], [6.898, 8.744, 21.29], [0.295, 8.801, 19.756], [8.119, 3.532, 22.948], [9.276, 5.231, 21.069], [4.124, 3.532, 24.529], [6.708, 5.285, 23.433], [4.19, 5.386, 21.056], [0.182, 5.171, 19.626], [5.591, 7.033, 23.139], [0.024, 1.782, 24.95], [0.024, 8.783, 24.952], [5.618, 5.371, 19.547], [7.256, 1.74, 21.224], [8.042, 3.588, 20.715], [4.029, 1.146, 19.452], [10.009, 8.752, 17.746], [2.87, 0.033, 22.941], [5.271, 8.781, 24.955], [1.596, 7.079, 19.378], [9.376, 3.532, 24.53], [1.678, 10.264, 19.289], [1.457, 5.286, 23.428], [10.004, 0.446, 20.351], [1.01, 5.11, 15.039], [4.271, 3.749, 19.133], [1.461, 1.784, 23.426], [0.34, 7.035, 23.137], [4.79, 1.748, 16.848], [6.711, 1.782, 23.435], [7.289, 0.747, 16.712], [1.927, 1.848, 21.183], [7.561, 7.446, 14.592], [8.158, 7.084, 20.878], [5.596, 3.533, 23.142], [6.792, 5.346, 21.267], [1.46, 8.784, 23.425], [0.345, 0.034, 23.136], [0.022, 5.284, 24.952], [5.269, 5.283, 24.955], [7.014, 3.957, 19.037], [2.915, 3.765, 20.827], [9.373, 7.033, 24.529], [8.122, 0.026, 22.949], [1.632, 5.253, 21.274], [5.672, 6.878, 14.163], [8.11, 6.075, 15.938], [2.949, 10.45, 20.788], [2.868, 3.534, 22.945], [9.378, 0.03, 24.528], [8.082, 5.285, 24.903], [8.084, 1.784, 24.904], [0.622, 1.7, 19.237], [2.828, 5.288, 24.898], [10.082, 5.432, 17.72], [7.159, 6.811, 18.961], [6.709, 8.783, 23.432], [2.864, 7.042, 22.943], [0.343, 3.535, 23.137], [2.832, 1.785, 24.898], [4.12, 7.034, 24.527], [5.272, 1.782, 24.955], [3.14, 7.153, 20.672], [9.408, 8.715, 21.224], [8.082, 8.782, 24.905], [8.769, 7.034, 17.618], [7.627, 0.582, 11.105], [5.076, 5.189, 13.84], [1.644, 3.629, 19.267], [2.828, 3.753, 16.804], [6.249, 4.061, 14.423], [8.182, 3.442, 16.638], [10.246, 6.541, 11.16], [1.556, 3.517, 15.443], [2.087, 2.662, 13.957], [4.333, 6.794, 18.89], [3.64, 2.314, 17.978], [9.768, 1.07, 17.828], [10.466, 8.508, 14.098], [2.433, 8.23, 15.212], [1.69, 6.923, 12.968], [7.793, 8.562, 16.471], [8.276, 6.79, 12.902], [7.871, 9.916, 18.887], [8.705, 10.306, 17.096], [1.919, 2.677, 11.534], [2.373, 6.537, 16.914], [5.02, 6.432, 10.202], [5.484, 9.248, 18.315], [4.154, 8.899, 20.536]]}, "structure_after_r2SCAN": {"cell_angstrom": [10.5, 10.5, 30.0], "elements": "O Si Si Si O O O Si O O O Si Si O Si O Si Si Si O Si O O Si O O O Si Si O O O O O Si O O Si O O Si O O O O Si O O Si O O O O Si O Si O O O Si Si O O Si O O O O O O O O Hf O O Hf O O O O Hf O O Hf Hf O Hf O O O Hf O Hf O O O O O Hf O Hf O O O Hf O O Hf O O Hf Hf O O Hf O O O O Hf Hf O O O O Hf O Hf O O Hf O O O Hf O O O Hf O Hf O O Hf O W O O O Ba O W O O W O O O O O O O W Ba Ba O Ba O", "tags": "111000111110010001101110010110011100010110000011001010110000011100100001212122111212211222111112212121112212111121222211221111222212112222221121111111111111111111111111", "positions_angstrom": [[9.796, 0.185, 12.761], [3.869, 5.365, 10.636], [6.362, 7.354, 9.172], [1.159, 3.825, 5.833], [6.919, 7.622, 5.849], [6.469, 1.469, 6.07], [10.148, 3.998, 9.713], [8.818, 3.516, 10.608], [7.86, 9.227, 13.65], [-0.575, 2.628, 15.274], [9.129, -0.091, 15.498], [8.874, 3.632, 6.159], [10.361, 4.846, 8.334], [0.741, 8.83, 21.209], [3.841, 4.795, 5.637], [1.033, 4.197, 7.42], [7.846, 0.888, 6.748], [7.107, 1.24, 9.694], [4.758, 9.986, 9.71], [4.77, 3.497, 5.238], [8.477, 6.34, 11.435], [9.877, 0.757, 10.02], [1.885, 8.07, 10.693], [8.081, 8.376, 6.733], [1.217, 0.791, 8.07], [8.313, 4.731, 11.453], [1.856, 8.238, 7.251], [1.239, 6.771, 11.448], [0.521, 10.447, 9.251], [8.982, 2.022, 6.452], [10.392, 9.069, 8.703], [2.194, 5.567, 10.797], [5.742, 8.766, 9.726], [1.077, 1.541, 17.595], [2.26, 1.358, 6.967], [3.602, 4.779, 7.236], [3.718, 9.927, 8.461], [9.165, 0.891, 11.49], [2.317, 4.683, 5.045], [7.611, 2.801, 9.802], [9.314, 9.751, 14.042], [7.567, 8.204, 8.292], [1.594, 2.268, 5.819], [10.159, 4.002, 5.207], [4.715, 6.122, 5.316], [6.066, 3.047, 6.121], [2.142, 9.518, 12.938], [5.512, 0.947, 9.662], [0.318, 7.854, 7.726], [0.245, 6.421, 8.5], [1.612, 0.026, 10.468], [8.157, 9.908, 6.192], [3.137, 5.284, 14.863], [4.162, 3.597, 8.179], [9.447, 2.488, 11.705], [1.574, 8.337, 13.962], [7.372, 3.883, 5.597], [3.384, 2.216, 7.78], [7.768, 0.681, 8.333], [3.17, 9.232, 7.084], [5.41, 7.195, 6.325], [3.89, 3.963, 9.723], [4.178, 4.705, 12.13], [2.426, 9.44, 11.365], [5.585, 6.609, 7.84], [2.811, 0.039, 6.191], [3.939, 9.919, 11.112], [9.612, 7.793, 6.606], [8.996, 4.578, 7.481], [4.389, 8.449, 6.393], [5.712, 3.369, 7.693], [7.507, 6.749, 10.212], [3.1, 0.086, 24.367], [8.751, 3.272, 19.576], [4.572, 0.087, 22.982], [7.067, 10.437, 20.644], [1.807, 8.844, 24.739], [7.092, 7.086, 22.788], [8.71, 7.093, 19.429], [5.866, 8.796, 21.099], [-0.694, 8.886, 19.675], [7.095, 3.586, 22.789], [8.259, 5.302, 20.955], [3.1, 3.587, 24.37], [5.684, 5.34, 23.274], [3.192, 5.415, 20.839], [-0.783, 5.224, 19.578], [4.567, 7.088, 22.98], [-0.999, 1.836, 24.79], [-1.0, 8.838, 24.793], [4.653, 5.439, 19.337], [6.228, 1.801, 21.061], [7.042, 3.657, 20.573], [2.813, 1.707, 19.693], [9.035, 8.87, 17.722], [1.846, 0.088, 22.782], [4.248, 8.836, 24.795], [0.661, 7.137, 19.258], [8.352, 3.586, 24.37], [0.694, 10.359, 19.199], [0.433, 5.341, 23.268], [8.926, 0.441, 20.119], [0.272, 5.172, 14.728], [3.297, 3.975, 18.748], [0.437, 1.839, 23.267], [-0.684, 7.09, 22.977], [3.806, 1.355, 17.076], [5.687, 1.837, 23.275], [6.655, 0.92, 16.046], [0.722, 1.916, 21.103], [7.027, 7.592, 14.399], [7.153, 7.134, 20.723], [4.572, 3.588, 22.983], [5.775, 5.411, 21.093], [0.436, 8.839, 23.266], [-0.679, 0.088, 22.976], [-1.002, 5.338, 24.793], [4.245, 5.338, 24.796], [6.089, 4.046, 18.868], [1.983, 3.754, 20.638], [8.35, 7.088, 24.37], [7.098, 0.081, 22.79], [0.645, 5.244, 21.129], [5.135, 7.019, 13.891], [7.542, 6.248, 15.717], [1.954, 10.553, 20.69], [1.844, 3.589, 22.786], [8.354, 0.085, 24.369], [7.058, 5.34, 24.744], [7.061, 1.839, 24.745], [-0.367, 1.761, 19.176], [1.804, 5.343, 24.739], [9.209, 5.504, 17.62], [6.222, 6.899, 18.746], [5.685, 8.837, 23.273], [1.84, 7.097, 22.784], [-0.681, 3.59, 22.978], [1.808, 1.84, 24.738], [3.097, 7.089, 24.368], [4.248, 1.837, 24.796], [2.195, 7.245, 20.501], [8.343, 8.795, 21.06], [7.058, 8.837, 24.746], [7.892, 7.153, 17.506], [7.635, 0.565, 11.092], [4.533, 5.305, 13.863], [0.721, 3.689, 19.068], [1.992, 3.611, 16.418], [5.697, 4.255, 14.602], [7.649, 3.585, 16.46], [10.129, 6.62, 11.236], [0.856, 3.55, 14.939], [1.688, 2.939, 13.472], [3.382, 6.895, 18.718], [2.612, 2.396, 17.855], [8.78, 1.33, 17.653], [10.469, 8.615, 14.146], [2.349, 8.204, 15.323], [1.653, 6.973, 12.999], [6.922, 8.684, 16.27], [7.955, 6.768, 12.86], [6.77, 10.208, 18.564], [7.821, 10.464, 16.918], [1.822, 2.69, 11.1], [1.408, 6.416, 16.85], [4.883, 6.462, 10.206], [4.427, 9.179, 17.794], [3.136, 9.055, 20.237]]}, "run_times": ["melt and quench of 2 cells with the learned potential PET-MAD, 64 runs (168 atoms): 2,217 to 6,016 s each on 4 vCPUs (AMD EPYC, Intel Xeon).", "r²SCAN relaxation, 128 runs (168 atoms): 144 to 1,282 s each on 16 vCPUs (AMD EPYC, Intel Xeon).", "HSE06 single point, 4 runs (168 atoms): 447 to 1,241 s each on 16 vCPUs (AMD EPYC, Intel Xeon)."]}